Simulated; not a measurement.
{"formula": "Al2CO", "space_group": "Pna2_1", "property": "infrared spectrum", "method": {"name": "r²SCAN, from the harmonic vibrations at Γ and the Born charges", "program": "dft", "known_error": "In our tests of r²SCAN on 200 measured infrared and Raman lines of 41 crystals, half of the frequencies were within 1.6% and nine in ten within 7%, soft ones worst, but no intensity was compared with a measurement."}, "notes": ["By symmetry, the optical modes are 12A2, seen in Raman spectra alone; and 11A1 + 11B1 + 11B2, seen in both Raman and infrared spectra.", "Only a few kinds of bond are examined in naming a mode's motion, so it may also stretch others.", "The lines are at their harmonic, transverse frequencies. Stability away from Γ wasn't calculated. Intensities are areas, averaged over directions and for a mole of the formula as it's written. A relative one has the largest as 100, and is null where symmetry forbids the line. Brackets give the direction of the field that is absorbed. Only the main shares of the kinetic energy are given.", "The remaining notes are on the crystal's structure and ground state.", "The gap in r²SCAN is typically 20 to 30% too narrow, by our tests."], "caution": "Some of these results are doubtful; see the notes after them.", "values": {"infrared_active_lines": 33, "strongest_line_cm-1": 833, "its_intensity_km_per_mol": 728, "total_intensity_km_per_mol": 4452, "highest_polar_longitudinal_frequency_cm-1": 960, "lines": [{"frequency_cm-1": 192, "symmetry": "B1 (∥ a)", "relative_intensity": 0, "raman_active": true, "kinetic_energy": "Al 71%, O 15%"}, {"frequency_cm-1": 217, "symmetry": "A2", "relative_intensity": null, "raman_active": true, "kinetic_energy": "Al 72%"}, {"frequency_cm-1": 218, "symmetry": "A1 (∥ c)", "relative_intensity": 0, "raman_active": true, "kinetic_energy": "Al 80%"}, {"frequency_cm-1": 266, "symmetry": "A2", "relative_intensity": null, "raman_active": true, "kinetic_energy": "Al 81%, C 19%"}, {"frequency_cm-1": 269, "symmetry": "B1 (∥ a)", "relative_intensity": 2, "raman_active": true, "kinetic_energy": "Al 81%"}, {"frequency_cm-1": 272, "symmetry": "B2 (∥ b)", "relative_intensity": 4, "raman_active": true, "kinetic_energy": "Al 84%"}, {"frequency_cm-1": 273, "symmetry": "A1 (∥ c)", "relative_intensity": 1, "raman_active": true, "kinetic_energy": "Al 85%"}, {"frequency_cm-1": 274, "symmetry": "A2", "relative_intensity": null, "raman_active": true, "kinetic_energy": "Al 87%"}, {"frequency_cm-1": 297, "symmetry": "A1 (∥ c)", "relative_intensity": 0, "raman_active": true, "kinetic_energy": "Al 84%"}, {"frequency_cm-1": 326, "symmetry": "B1 (∥ a)", "relative_intensity": 26, "raman_active": true, "kinetic_energy": "Al 83%", "motion": "stretches Al–O"}, {"frequency_cm-1": 340, "symmetry": "A2", "relative_intensity": null, "raman_active": true, "kinetic_energy": "Al 88%"}, {"frequency_cm-1": 343, "symmetry": "B2 (∥ b)", "relative_intensity": 0, "raman_active": true, "kinetic_energy": "Al 71%, O 24%", "motion": "stretches Al–O"}, {"frequency_cm-1": 358, "symmetry": "B2 (∥ b)", "relative_intensity": 2, "raman_active": true, "kinetic_energy": "Al 93%"}, {"frequency_cm-1": 359, "symmetry": "A1 (∥ c)", "relative_intensity": 5, "raman_active": true, "kinetic_energy": "Al 91%"}, {"frequency_cm-1": 382, "symmetry": "A2", "relative_intensity": null, "raman_active": true, "kinetic_energy": "Al 55%, O 38%"}, {"frequency_cm-1": 394, "symmetry": "B1 (∥ a)", "relative_intensity": 0, "raman_active": true, "kinetic_energy": "Al 67%, O 25%"}, {"frequency_cm-1": 398, "symmetry": "A1 (∥ c)", "relative_intensity": 7, "raman_active": true, "kinetic_energy": "O 91%", "motion": "stretches Al–O"}, {"frequency_cm-1": 405, "symmetry": "B2 (∥ b)", "relative_intensity": 0, "raman_active": true, "kinetic_energy": "Al 53%, O 46%"}, {"frequency_cm-1": 441, "symmetry": "B1 (∥ a)", "relative_intensity": 44, "raman_active": true, "kinetic_energy": "O 67%, Al 30%", "motion": "stretches Al–O"}, {"frequency_cm-1": 443, "symmetry": "A2", "relative_intensity": null, "raman_active": true, "kinetic_energy": "O 66%, Al 32%", "motion": "stretches Al–O"}, {"frequency_cm-1": 449, "symmetry": "A1 (∥ c)", "relative_intensity": 18, "raman_active": true, "kinetic_energy": "Al 93%"}, {"frequency_cm-1": 452, "symmetry": "B2 (∥ b)", "relative_intensity": 0, "raman_active": true, "kinetic_energy": "Al 91%"}, {"frequency_cm-1": 459, "symmetry": "A2", "relative_intensity": null, "raman_active": true, "kinetic_energy": "O 57%, Al 40%", "motion": "stretches Al–O"}, {"frequency_cm-1": 460, "symmetry": "B1 (∥ a)", "relative_intensity": 2, "raman_active": true, "kinetic_energy": "O 74%, Al 24%", "motion": "stretches Al–O"}, {"frequency_cm-1": 468, "symmetry": "A1 (∥ c)", "relative_intensity": 22, "raman_active": true, "kinetic_energy": "O 87%", "motion": "stretches Al–O"}, {"frequency_cm-1": 481, "symmetry": "B2 (∥ b)", "relative_intensity": 14, "raman_active": true, "kinetic_energy": "O 91%", "motion": "stretches Al–O"}, {"frequency_cm-1": 483, "symmetry": "A2", "relative_intensity": null, "raman_active": true, "kinetic_energy": "O 55%, Al 40%", "motion": "stretches Al–O"}, {"frequency_cm-1": 484, "symmetry": "A1 (∥ c)", "relative_intensity": 65, "raman_active": true, "kinetic_energy": "O 79%, Al 21%", "motion": "stretches Al–O"}, {"frequency_cm-1": 497, "symmetry": "B2 (∥ b)", "relative_intensity": 82, "raman_active": true, "kinetic_energy": "O 79%, Al 20%", "motion": "stretches Al–O"}, {"frequency_cm-1": 506, "symmetry": "A2", "relative_intensity": null, "raman_active": true, "kinetic_energy": "O 49%, Al 44%", "motion": "stretches Al–O"}, {"frequency_cm-1": 513, "symmetry": "B1 (∥ a)", "relative_intensity": 6, "raman_active": true, "kinetic_energy": "Al 75%, O 22%", "motion": "stretches Al–O"}, {"frequency_cm-1": 516, "symmetry": "B1 (∥ a)", "relative_intensity": 6, "raman_active": true, "kinetic_energy": "Al 52%, O 48%", "motion": "stretches Al–O"}, {"frequency_cm-1": 566, "symmetry": "B2 (∥ b)", "relative_intensity": 0, "raman_active": true, "kinetic_energy": "Al 75%, O 22%"}, {"frequency_cm-1": 722, "symmetry": "B2 (∥ b)", "relative_intensity": 57, "raman_active": true, "kinetic_energy": "C 88%", "motion": "stretches Al–C"}, {"frequency_cm-1": 722, "symmetry": "A1 (∥ c)", "relative_intensity": 84, "raman_active": true, "kinetic_energy": "C 83%, Al 15%", "motion": "stretches Al–C"}, {"frequency_cm-1": 725, "symmetry": "A2", "relative_intensity": null, "raman_active": true, "kinetic_energy": "C 72%, Al 28%", "motion": "stretches Al–C"}, {"frequency_cm-1": 765, "symmetry": "B1 (∥ a)", "relative_intensity": 11, "raman_active": true, "kinetic_energy": "C 85%", "motion": "stretches Al–C"}, {"frequency_cm-1": 765, "symmetry": "A1 (∥ c)", "relative_intensity": 16, "raman_active": true, "kinetic_energy": "C 81%, Al 18%", "motion": "stretches Al–C"}, {"frequency_cm-1": 781, "symmetry": "B2 (∥ b)", "relative_intensity": 31, "raman_active": true, "kinetic_energy": "C 83%, Al 16%", "motion": "stretches Al–C"}, {"frequency_cm-1": 792, "symmetry": "A2", "relative_intensity": null, "raman_active": true, "kinetic_energy": "C 76%, Al 20%", "motion": "stretches Al–C"}, {"frequency_cm-1": 803, "symmetry": "B1 (∥ a)", "relative_intensity": 0, "raman_active": true, "kinetic_energy": "C 79%, Al 17%", "motion": "stretches Al–C"}, {"frequency_cm-1": 820, "symmetry": "A1 (∥ c)", "relative_intensity": 0, "raman_active": true, "kinetic_energy": "C 74%, Al 26%", "motion": "stretches Al–C"}, {"frequency_cm-1": 833, "symmetry": "B1 (∥ a)", "relative_intensity": 100, "raman_active": true, "kinetic_energy": "C 76%, Al 24%", "motion": "stretches Al–C"}, {"frequency_cm-1": 857, "symmetry": "A2", "relative_intensity": null, "raman_active": true, "kinetic_energy": "C 87%", "motion": "stretches Al–C"}, {"frequency_cm-1": 859, "symmetry": "B2 (∥ b)", "relative_intensity": 4, "raman_active": true, "kinetic_energy": "C 87%", "motion": "stretches Al–C"}]}, "structure": {"cell": {"a": 5.603, "b": 6.259, "c": 5.073}, "sites": [["Al", "4a", 0.0771, 0.1336, 0], ["Al", "4a", 0.0805, 0.618, 0.0049], ["C", "4a", 0.1015, 0.6236, 0.3842], ["O", "4a", 0.0795, 0.1239, 0.3819]], "relaxed_in": "r²SCAN", "starting_structure": "a calculated one from the Alexandria database"}, "ground_state": {"method": "r²SCAN", "program": "dft", "energy_above_hull_meV_per_atom": 82, "magnetic_order": "none"}, "notes_on_the_results": {"notes": ["The second strongest line, at 722 cm⁻¹, is 84% as strong as the strongest, so a small error could make them change places.", "The Born charges, as means over directions and each element's atoms, are 2.62 for Al, −2.63 for C and −2.61 for O."]}, "run_times": {"this_property": ["r²SCAN DFPT Γ-point phonons, permittivity and Born charges with their ground state (16 atoms, 54 k-points, further k-points of its own for the field's response): 21 s on 16 vCPUs (AMD EPYC)."]}}